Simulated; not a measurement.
{"material": "amorphous Nb₅₁Ti₄₉ oxide", "family": "optical oxide films and glasses", "design": {"base": "Ti", "second": "Nb", "second_percent": 51, "third": null, "third_percent": 0, "fourth": null, "fourth_percent": 0}, "nominal_atomic_percent": {"Nb": 15.67, "O": 69.28, "Ti": 15.05}, "method": "One cell of this glass, which learned potentials quenched from the melt and DFT then relaxed. One cell's values scatter about the glass's. Springs kept the hot anions from pairing. So fast a quench leaves more disorder than a real glass has, and the composition may really crystallise or unmix. VASP then calculated the cells in r²SCAN+rVV10 at one k-point, without spin. A cell counts as relaxed if no force is over 0.15 eV/Å. A learned potential proposes how the ions follow a strain or a field, and directions in which it slides are pinned. That can leave one cell's modulus a fifth too high. The moduli are Voigt's averages, an upper bound. Neighbours are counted within 1.32 times the cation's usual distance to its three nearest anions, and their means are over the cations. The mean bond length averages each kind of bond's median. The formation energy is from the elements' crystals and molecules, whose runs had their own cutoff and k-meshes, with no correction. The electrons' responses are plain r²SCAN's. The spectrum is of independent electrons on a finer mesh, with the empty bands raised by HSE06's shift. Tauc's line is fitted where α is 30,000 to 200,000 per cm, and no gap is given where it ends well below the cells' lowest transitions. The index is at 633 nm, from ε∞ in a finite field, with that spectrum's dispersion.", "check_against_measurements": {"summary": "Against measurements on dense films and bulk glasses of oxides and oxynitrides, this method's mean error, and its root-mean-square error in a change, were: density 1% low and 5% (45 cases); Young's modulus 18% low and 21% (29 cases); index 1% high and 3% (34 cases); dielectric constant κ 3% low and 37% (76 cases); Tauc gap 13% low and 23% (31 cases, and 1 with no value). Over amorphous materials of all sorts, they were 1% high and 2% for 50 bond lengths, and 1% high and 13% for 53 coordination numbers. No formation energy or thermal conductivity was compared.", "properties": {"density": {"bar": "met", "least_change_taken_as_resolved": "12%"}, "Young's modulus": {"bar": "missed, with an error in a change of 21% (23% among films), against a bar of 11% and 64% for predicting no change", "least_change_taken_as_resolved": "26%"}, "refractive index": {"bar": "missed, with an error in a change of 4.1% among films, against a bar of 3.5% and 19% for predicting no change", "least_change_taken_as_resolved": "7%"}, "dielectric constant κ": {"bar": "missed, with an error in a change of 37% (45% among films), against a bar of 15% and 90% for predicting no change", "least_change_taken_as_resolved": "57%"}, "Tauc gap": {"bar": "missed, with an error in a change of 23%, against a bar of 9% and 39% for predicting no change", "least_change_taken_as_resolved": "26%"}, "mean bond length": {"bar": "missed, with an error in a change of 2.7% among films, against a bar of 2% and 22% for predicting no change", "least_change_taken_as_resolved": "4%"}, "mean coordination number": {"bar": "missed, with an error in a change of 13% (15% among films), against a bar of 10% and 69% for predicting no change", "least_change_taken_as_resolved": "17%"}}}, "atoms_in_the_cell": {"Nb": 16, "O": 70, "Ti": 15}, "density_g_per_cm3": 4.13, "youngs_modulus_gpa": 94.724, "mean_coordination": 5.548, "mean_bond_length_angstrom": 1.945, "formation_energy_ev_per_atom": -3.04, "static_dielectric_constant": 28.528, "refractive_index": 2.282, "tauc_gap_ev": 4.079, "bulk_modulus_gpa": 73.284, "shear_modulus_gpa": 36.87, "electronic_dielectric_constant": 4.913, "hse06_gap_between_levels_at_gamma_ev": 4.175, "failures": [], "structure_from_the_learned_potential": {"cubic_cell_side_angstrom": 10.98, "positions_angstrom": {"Nb": [[0.697, 6.65, 5.801], [7.735, 0.656, 5.218], [7.09, 10.261, 8.415], [4.715, 3.109, 6.041], [0.952, 0.339, 10.204], [4.691, 5.371, 10.549], [9.069, 10.003, 0.372], [6.329, 1.216, 1.404], [2.118, 9.198, 4.208], [4.561, 0.224, 4.738], [9.842, 5.763, 9.057], [7.866, 7.693, 1.983], [4.022, 4.359, 2.568], [1.04, 3.231, 1.99], [4.361, 8.007, 9.185], [10.048, 3.72, 4.893]], "O": [[2.771, 0.102, 3.664], [8.987, 10.331, 4.879], [7.517, 1.386, 2.87], [4.561, 0.43, 0.465], [0.224, 3.017, 6.191], [7.055, 8.963, 7.14], [4.985, 0.612, 2.816], [7.886, 8.064, 4.02], [4.385, 7.545, 7.386], [8.997, 9.637, 2.205], [5.918, 4.415, 9.534], [6.092, 8.296, 2.118], [1.593, 0.561, 6.65], [1.91, 0.046, 0.872], [8.189, 5.593, 8.185], [4.341, 5.815, 3.883], [1.475, 8.597, 6.142], [1.113, 9.938, 8.877], [2.922, 8.52, 10.302], [2.113, 4.836, 2.553], [0.082, 7.252, 9.405], [3.328, 8.708, 2.756], [3.88, 3.398, 4.443], [6.041, 1.79, 4.9], [3.904, 3.992, 0.617], [3.468, 9.802, 5.576], [8.672, 2.254, 4.99], [0.7, 2.463, 0.359], [8.294, 8.256, 0.222], [10.939, 5.933, 7.26], [7.668, 0.576, 7.044], [2.726, 1.024, 9.53], [10.18, 7.829, 5.344], [2.536, 6.138, 5.99], [4.244, 1.169, 6.287], [1.503, 7.358, 3.857], [2.845, 2.412, 2.218], [10.015, 0.718, 10.747], [0.099, 5.321, 4.448], [3.679, 9.902, 8.265], [5.048, 7.916, 4.699], [10.62, 4.118, 9.272], [10.816, 4.804, 1.713], [4.843, 4.936, 6.795], [8.409, 2.429, 9.089], [0.052, 2.614, 3.38], [0.363, 1.704, 8.852], [5.609, 7.106, 10.261], [7.377, 10.955, 0.503], [6.45, 3.178, 7.316], [7.497, 5.917, 1.782], [2.987, 3.091, 7.155], [6.643, 6.579, 6.106], [5.744, 3.331, 2.482], [8.986, 3.179, 0.562], [8.614, 9.956, 9.296], [3.431, 6.104, 9.47], [4.549, 6.09, 1.533], [6.424, 4.184, 5.016], [0.01, 9.523, 0.126], [1.234, 7.138, 1.036], [0.44, 9.788, 3.732], [6.209, 10.223, 4.94], [5.658, 9.569, 9.549], [9.904, 7.254, 2.61], [8.683, 4.093, 3.229], [9.21, 5.784, 10.807], [8.823, 4.637, 5.93], [6.393, 2.455, 0.074], [5.798, 1.024, 8.859]], "Ti": [[4.318, 6.394, 5.9], [6.648, 2.742, 9.158], [4.324, 0.188, 9.592], [2.149, 9.957, 7.252], [3.242, 0.663, 1.918], [7.129, 3.172, 3.706], [6.711, 8.241, 5.399], [7.167, 4.924, 6.722], [1.426, 2.235, 7.337], [8.98, 4.737, 1.368], [9.929, 2.55, 10.058], [4.633, 7.459, 2.845], [0.584, 6.409, 2.519], [1.112, 8.157, 10.518], [9.775, 8.902, 3.994]]}}, "structure_relaxed_by_dft": {"cubic_cell_side_angstrom": 11.016, "positions_angstrom": {"Nb": [[0.659, 6.72, 5.821], [7.746, 0.679, 5.287], [7.089, 10.299, 8.458], [4.745, 3.104, 6.056], [0.949, 0.335, 10.237], [4.712, 5.41, 10.582], [9.089, 10.031, 0.358], [6.348, 1.248, 1.406], [2.105, 9.245, 4.217], [4.586, 0.205, 4.749], [9.87, 5.776, 9.103], [7.887, 7.69, 1.989], [4.041, 4.376, 2.576], [1.051, 3.224, 1.989], [4.35, 8.033, 9.209], [10.104, 3.721, 4.912]], "O": [[2.783, 0.103, 3.673], [8.992, 10.364, 4.934], [7.551, 1.414, 2.853], [4.583, 0.479, 0.454], [0.254, 3.051, 6.226], [7.042, 9.018, 7.167], [5.005, 0.605, 2.82], [7.913, 8.115, 4.014], [4.456, 7.572, 7.411], [9.061, 9.648, 2.205], [5.91, 4.437, 9.54], [6.114, 8.299, 2.144], [1.607, 0.59, 6.656], [1.959, 0.017, 0.831], [8.221, 5.53, 8.22], [4.347, 5.839, 3.902], [1.428, 8.674, 6.165], [1.083, 10.012, 8.882], [2.897, 8.545, 10.32], [2.14, 4.812, 2.583], [0.097, 7.244, 9.513], [3.354, 8.75, 2.785], [3.929, 3.392, 4.441], [6.075, 1.784, 4.907], [3.923, 4.023, 0.622], [3.476, 9.81, 5.572], [8.733, 2.234, 5.002], [0.71, 2.427, 0.366], [8.306, 8.283, 0.23], [10.926, 6.03, 7.298], [7.683, 0.606, 7.106], [2.723, 1.028, 9.517], [10.198, 7.865, 5.309], [2.522, 6.23, 6.019], [4.278, 1.15, 6.301], [1.504, 7.403, 3.877], [2.857, 2.394, 2.204], [10.035, 0.708, 10.733], [0.105, 5.349, 4.47], [3.666, 9.914, 8.295], [5.083, 7.933, 4.728], [10.663, 4.14, 9.314], [10.883, 4.805, 1.704], [4.853, 4.956, 6.758], [8.428, 2.473, 9.127], [0.076, 2.635, 3.403], [0.362, 1.726, 8.88], [5.61, 7.144, 10.307], [7.417, 11.005, 0.535], [6.444, 3.172, 7.331], [7.522, 5.913, 1.804], [3.029, 3.072, 7.176], [6.76, 6.609, 6.122], [5.778, 3.333, 2.476], [9.046, 3.176, 0.587], [8.618, 9.979, 9.337], [3.45, 6.133, 9.486], [4.587, 6.096, 1.552], [6.479, 4.171, 5.033], [0.002, 9.561, 0.128], [1.264, 7.15, 1.11], [0.428, 9.853, 3.743], [6.24, 10.26, 4.959], [5.651, 9.614, 9.592], [9.921, 7.231, 2.608], [8.74, 4.089, 3.238], [9.219, 5.793, 10.854], [8.87, 4.63, 5.935], [6.433, 2.468, 0.048], [5.795, 1.026, 8.885]], "Ti": [[4.296, 6.435, 5.914], [6.653, 2.764, 9.179], [4.32, 0.192, 9.623], [2.134, 10.011, 7.278], [3.263, 0.646, 1.922], [7.173, 3.174, 3.696], [6.747, 8.273, 5.416], [7.2, 4.936, 6.725], [1.45, 2.248, 7.375], [9.033, 4.745, 1.38], [9.962, 2.559, 10.079], [4.641, 7.476, 2.864], [0.55, 6.41, 2.58], [1.108, 8.154, 10.638], [9.774, 9.001, 3.992]]}}, "run_times": ["melt and quench on the learned potential PET-MAD-S 1.6 (with VASP's single points, to correct its pressure), 6 runs (101 to 104 atoms): 4,523 to 9,401 s each on 4 vCPUs (AMD EPYC, Intel Xeon).", "r²SCAN+rVV10 relaxation in VASP, 6 runs (101 to 104 atoms): 862 to 3,298 s each on 16 vCPUs (AMD EPYC, Intel Xeon).", "r²SCAN response to a field in VASP, 4 runs (101 to 104 atoms): 2,591 to 4,402 s each on 16 vCPUs (AMD EPYC).", "r²SCAN+rVV10 force constants in VASP, 4 runs (101 to 104 atoms): 786 to 1,187 s each on 16 vCPUs (AMD EPYC).", "r²SCAN+rVV10 elastic constants in VASP, 6 runs (101 to 104 atoms): 1,039 to 4,014 s each on 16 vCPUs (AMD EPYC, Intel Xeon).", "HSE06 levels in VASP, 4 runs (101 to 104 atoms): 226 to 359 s each on 16 vCPUs (AMD EPYC).", "r²SCAN optical spectrum in VASP, 4 runs (101 to 104 atoms): 888 to 1,083 s each on 16 vCPUs (AMD EPYC, Intel Xeon)."]}